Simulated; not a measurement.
{"formula": "ThOSe", "space_group": "P4/nmm", "property": "the gap in a hybrid whose share of exact exchange follows the crystal's screening", "method": {"name": "a dielectric-dependent hybrid, starting from the crystal as relaxed in r²SCAN", "program": "dft", "run_in": "DD-r²SCANH with spin–orbit coupling", "in_general": "DD-r²SCANH is r²SCAN with a share 1/ε∞ of exact exchange at every range. Elements beyond Ni bring spin–orbit coupling, except beside some lanthanides. Zero-point motion, narrowing wide gaps by up to 1 eV, is omitted. Allowing for both, over 39 solids (Riemelmoser et al., 2026, Nat. Commun. 17, 8323) its mean error was 0.1 eV for gaps under 4.5 eV and 0.4 above. HSE06 rivals it only below 2 eV. The DFT code gives the permittivity and the levels, and our own scripts find the band edges among them.", "caveats": ["This hybrid has no fitted number, but its authors chose r²SCAN as its base by agreement with measured band gaps, and this crystal may have been among those compared."]}, "notes": ["The DFT code calculated the crystal as relaxed in r²SCAN, with no atom moved, in the dielectric-dependent hybrid DD-r²SCANH, which here is r²SCAN with 13.3% exact exchange at every range."], "caution": "Some of these results are doubtful; see the notes after them.", "values": {"band_gap_by_DD-r²SCANH_in_eV": 1.72, "excess_of_the_least_direct_gap_over_the_band_gap_by_DD-r²SCANH_in_eV": 0, "electronic_permittivity_by_r²SCAN": 7.52}, "structure": {"origin_choice": 2, "cell": {"a": 4.038, "c": 7.071}, "sites": [["Th", "2c", 0.25, 0.25, 0.1876], ["O", "2a", 0.75, 0.25, 0], ["Se", "2c", 0.25, 0.25, 0.6384]], "relaxed_in": "r²SCAN", "starting_structure": "a measured one from the Crystallography Open Database"}, "notes_on_the_results": {"notes": ["That share is the inverse of the electronic permittivity, which by perturbation theory in r²SCAN is 7.52, the mean of the principal values 7.05, 7.76 and 7.76.", "Band gap in DD-r²SCANH, with spin–orbit coupling: 1.72 eV, direct, at Γ. Without the coupling the band gap is 1.95 eV.", "This crystal may have f levels at a band edge. None of the solids behind this hybrid's stated error does, so its error here may be larger."]}, "run_times": {"this_calculation": ["r²SCAN DFPT permittivity and Born charges with their ground state (6 atoms, 192 k-points, further k-points of its own for the field's response): 30 s on 4 vCPUs (AMD EPYC).", "r²SCAN-based global hybrid single point (6 atoms, 128 k-points): 31 s on 16 vCPUs (Intel Xeon).", "r²SCAN-based global hybrid+SOC single point (6 atoms, 128 k-points): 2.4 min on 16 vCPUs (Intel Xeon).", "Together these used 49 vCPU-minutes."]}}